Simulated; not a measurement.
{"formula": "C16H16N2O2S", "space_group": "P-1", "property": "Bader charges", "method": {"name": "r²SCAN+rVV10, with Bader's analysis of the density", "program": "our DFT code", "known_error": "In our tests on over 100 crystals, our DFT code's and VASP's mean charges of an element differed by 0.01 e in the median, and by about 0.3 e at most, in perchlorates, where our DFT code's match a calculation with all the electrons."}, "notes": ["Sites are numbered by element in the order of the structure's list, and are given only where an element's atoms differ by 0.05 e or more.", "A Bader charge is not an oxidation state: in a salt it's usually smaller, and in an alloy it also counts how the atoms share the space.", "Our own script averages the atoms' charges, and gives any maximum of the density on a bond between two like atoms of a non-metal or metalloid to those atoms.", "The remaining notes are on the crystal's structure and ground state.", "In a crystal of molecules, the gap in r²SCAN+rVV10 was typically 35 to 45% narrower than by G₀W₀ in our tests."], "structure": {"cell": {"a": 7.055, "b": 7.722, "c": 14.322, "alpha": 94.68, "beta": 101.23, "gamma": 113.27}, "sites": [["C", "2i", 0.1634, 0.0741, 0.2938], ["C", "2i", 0.1901, 0.1862, 0.1145], ["C", "2i", 0.197, 0.3091, 0.1936], ["C", "2i", 0.2058, 0.25, 0.0276], ["C", "2i", 0.2155, 0.4937, 0.1837], ["C", "2i", 0.2295, 0.555, 0.0966], ["C", "2i", 0.2276, 0.435, 0.0172], ["C", "2i", 0.2389, 0.4889, 0.9217], ["C", "2i", 0.2469, 0.8416, 0.6248], ["C", "2i", 0.2506, 0.8647, 0.5301], ["C", "2i", 0.2639, 0.6816, 0.6575], ["C", "2i", 0.2691, 0.7292, 0.4671], ["C", "2i", 0.2803, 0.5677, 0.499], ["C", "2i", 0.2779, 0.5405, 0.5938], ["C", "2i", 0.2881, 0.3639, 0.6261], ["C", "2i", 0.3148, 0.7675, 0.8355], ["H", "2i", 0.0171, 0.9659, 0.245], ["H", "2i", 0.1551, 0.0672, 0.3686], ["H", "2i", 0.1383, 0.2707, 0.6415], ["H", "2i", 0.1757, 0.0431, 0.1206], ["H", "2i", 0.2047, 0.1566, 0.9666], ["H", "2i", 0.2141, 0.5852, 0.2447], ["H", "2i", 0.2287, 0.5092, 0.7634], ["H", "2i", 0.2361, 0.6961, 0.0908], ["H", "2i", 0.2336, 0.9475, 0.6738], ["H", "2i", 0.2404, 0.9908, 0.5061], ["H", "2i", 0.2751, 0.7496, 0.3934], ["H", "2i", 0.2906, 0.4596, 0.4494], ["H", "2i", 0.3016, 0.0521, 0.2821], ["H", "2i", 0.3186, 0.2827, 0.5696], ["H", "2i", 0.359, 0.7776, 0.9794], ["H", "2i", 0.4136, 0.3966, 0.6919], ["O", "2i", 0.186, 0.2626, 0.2814], ["O", "2i", 0.1929, 0.3679, 0.8491], ["N", "2i", 0.2626, 0.6473, 0.7523], ["N", "2i", 0.3016, 0.6809, 0.9168], ["S", "2i", 0.396, 0.0054, 0.8516]], "relaxed_in": "r²SCAN+rVV10", "starting_structure": "a measured one from the Crystallography Open Database"}, "values": {"mean_charges_e": {"C": 0.2, "H": 0.11, "O": -1.19, "N": -1.32, "S": 0.0}, "charges_of_unlike_sites_e": {"C1": 0.43, "C2": -0.02, "C3": 0.54, "C4": -0.03, "C5": -0.01, "C6": -0.03, "C7": -0.02, "C8": 1.44, "C9": -0.02, "C10": -0.03, "C11": 0.37, "C12": -0.04, "C13": -0.03, "C14": 0.01, "C15": -0.02, "C16": 0.72, "H1": 0.08, "H2": 0.04, "H3": 0.02, "H4": 0.07, "H5": 0.11, "H6": 0.06, "H7": 0.52, "H8": 0.06, "H9": 0.09, "H10": 0.03, "H11": 0.03, "H12": 0.07, "H13": 0.05, "H14": 0.02, "H15": 0.47, "H16": 0.04, "O1": -1.16, "O2": -1.22, "N1": -1.35, "N2": -1.29}, "mean_basin_volumes_Å3": {"C": 9.8, "H": 6.1, "O": 15.8, "N": 12.8, "S": 30.8}}, "ground_state": {"method": "r²SCAN+rVV10", "program": "our DFT code", "energy_above_hull_meV_per_atom": 181, "magnetic_order": "none"}, "notes_on_the_results": {"notes": ["The remaining notes are on the crystal's structure and ground state.", "Its volume ends 7% smaller than in the measured structure from which it began. The calculation leaves out thermal and zero-point expansion."]}, "run_times": {"this_property": ["Our DFT code, r²SCAN+rVV10 single point with Bader charges (74 atoms, 72 k-points): 69 s on 16 vCPUs (Intel Xeon)."]}}